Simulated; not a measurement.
{"material": "amorphous SiO₂/largely crystalline HfO₂ with an oxide layer of 50% La and 50% Mo", "family": "dipole layers between amorphous silica and largely crystalline hafnia", "design": {"dopant": "La", "codopant": "Mo", "share": 50}, "added_cations_1e14_per_cm2": {"La": 3.63, "Mo": 3.63}, "method": "Learned potentials made this structure. NEP89 quenched the two films, and PET-MAD relaxed them, and then, with every mass set to 25 u, melted the middle of the stack at 5000 K, held it at 3200 K for 4.5 ps, cooled it to 1400 K in 9 ps and then to 100 K, and relaxed it. r²SCAN at 500 eV (PAW, Γ point, dipole correction) then relaxed it for up to 12 steps, towards 0.12 eV/Å. Atoms tagged 0 stayed where the potentials put them, and those tagged 2 moved as one body. The undoped stacks' and crystalline oxides' values were calculated beforehand in the DFT code, with the same PAW files. A threshold shift is the vacuum step of a blank, which is the same stack with a layer of HfO₂, less this stack's.", "check_against_measurements": "This method missed its check: for six elements, differences between mean shifts were 0.32 V off, where 0.25 was allowed and predicting no change gives 0.44. That supports a large change's direction, and not its size. The other quantities are unchecked. No measured shift was compared for Mo.", "limits": "There is no silicon channel, gate metal or fixed charge, and the layer was put at the interface by hand. The potentials have no explicit long-range electrostatics. PET-MAD's energies favour large dipoles more than r²SCAN's do, so it probably exaggerates differences between layers. The slab's free faces can set its gap. The melt's height is fixed by an assumed volume for each oxide, which the added thickness mostly repeats.", "note": "This is one small glass. Its step scatters from glass to glass by 0.6 to 1.2 V, depending on the layer, so only the mean of many is a prediction. A state's shares are as the DFT code divides it among the atoms, and another division would give other shares.", "zero_of_the_shifts": "The blank only adds HfO₂ to HfO₂, which should shift nothing, yet its vacuum step lies 0.26 ± 0.05 V from that of the stack with no layer, for an unknown cause. So the zero of these shifts is unsure by about that much, and those from the blank were mostly more negative than the measured ones.", "threshold_shift_of_all_cells_V": {"mean": -0.446, "standard_error": 0.066, "cells": 127, "mean_from_the_stack_with_no_layer": -0.179}, "r2SCAN": {"vacuum_step_hafnia_less_silica_eV": -0.476, "slab_gap_eV": 2.538, "highest_filled_state_shares": {"Si": 0.0, "O": 0.95, "Hf": 0.05, "Mo": 0.0, "La": 0.0}, "lowest_empty_state_shares": {"Si": 0.02, "O": 0.38, "Hf": 0.0, "Mo": 0.57, "La": 0.02}, "threshold_shift_V": -1.302, "largest_force_left_eV_per_angstrom": 0.091, "dopants": {"La": {"effective_coordination_number": 5.83, "oxygen_bond_angstrom": 2.44, "share_of_its_oxygens_on_Si": 0.35, "share_of_its_oxygens_on_Hf": 0.35}, "Mo": {"effective_coordination_number": 4.32, "oxygen_bond_angstrom": 1.816, "share_of_its_oxygens_on_Si": 0.21, "share_of_its_oxygens_on_Hf": 0.37}}, "Si_O_Si_bridges": 44, "oxygens_on_one_Si": 8, "O_O_bonds": 0}, "structure_from_the_learned_potentials": {"cell_angstrom": [10.5, 10.5, 30.0], "elements": "Si O O Si O O O O O O O O O O Si O O O O Si O Si O Si O O O Si O O Si O Si Si O O O O O Si O O Si Si Si Si Si O O O O O O Si Si O O O Si Si Si Si O O O O O O Si Si O O O O O Hf O O Hf Hf O O O Hf Hf O Hf O Hf O O Hf O O O O O O O O O O Hf Hf O Hf O Hf Hf Hf O O Hf O O O O O O O O Hf O O O O O O Hf O O Hf O Hf Hf O Hf O Hf Hf Hf O O O O O O O O O O O O O Mo O Mo La Mo O O La O O La O Mo O La O", "tags": "01100000110010110111111101010010011001101110101111100110110000110000011012222112121222122211122222122121112111112111221112112121122211112221212211111111111111111111111111", "positions_angstrom": [[5.218, 5.362, 7.977], [1.364, 5.997, 11.31], [8.193, 3.764, 9.271], [4.324, 3.213, 6.088], [1.137, 1.319, 5.904], [6.629, 0.207, 6.106], [0.399, 10.289, 8.058], [4.559, 6.758, 7.418], [1.316, 4.464, 13.847], [3.455, 0.152, 13.38], [2.836, 3.386, 5.446], [2.194, 7.564, 6.634], [0.906, 8.096, 9.817], [7.838, 1.337, 8.224], [1.741, 3.93, 8.995], [9.504, 6.083, 9.995], [4.456, 1.588, 6.217], [9.15, 9.195, 9.927], [6.224, 6.797, 11.771], [9.716, 1.434, 12.048], [5.668, 5.537, 9.504], [4.626, 9.542, 9.397], [4.153, 9.944, 10.905], [6.941, 2.456, 12.366], [0.028, 6.51, 5.485], [9.994, 10.336, 12.175], [10.154, 7.907, 7.639], [0.183, 6.936, 10.696], [5.563, 3.87, 5.212], [4.366, 4.037, 7.51], [1.626, 2.93, 13.589], [4.326, 9.26, 6.265], [7.028, 4.199, 5.914], [9.441, 4.748, 9.055], [10.036, 7.706, 11.983], [3.38, 8.829, 8.63], [7.637, 2.713, 6.122], [5.655, 8.269, 9.676], [5.318, 8.924, 13.138], [1.472, 2.885, 6.182], [2.092, 5.563, 8.79], [7.726, 8.927, 12.19], [6.615, 7.946, 12.856], [0.607, 7.782, 6.316], [2.639, 5.57, 10.359], [0.201, 0.11, 6.437], [9.194, 9.081, 11.581], [6.802, 3.92, 12.973], [0.494, 2.211, 12.647], [8.369, 1.834, 12.857], [6.95, 7.291, 14.267], [1.792, 2.91, 7.774], [9.182, 0.542, 6.125], [5.378, 6.84, 10.414], [8.051, 2.178, 9.63], [9.522, 5.233, 7.535], [6.842, 2.149, 10.742], [2.746, 3.913, 10.322], [10.381, 8.952, 8.871], [7.81, 1.194, 6.622], [5.103, 0.162, 6.658], [3.623, 8.076, 7.204], [0.218, 3.864, 9.498], [9.376, 1.68, 10.457], [5.194, 0.178, 8.266], [0.514, 9.245, 5.601], [6.644, 5.122, 7.209], [0.252, 3.848, 5.709], [9.777, 5.136, 5.948], [3.852, 9.396, 12.458], [3.145, 2.773, 12.871], [8.309, 4.967, 5.226], [6.695, 3.246, 17.168], [5.376, 8.544, 22.963], [5.377, 5.826, 22.779], [1.879, 7.08, 24.361], [1.878, 5.826, 22.779], [7.228, 0.328, 16.928], [8.787, 6.072, 20.705], [5.374, 1.824, 24.352], [7.13, 10.31, 21.104], [3.624, 0.532, 24.717], [3.624, 9.922, 21.093], [7.125, 9.662, 23.249], [0.126, 4.417, 23.267], [1.873, 3.3, 22.97], [3.679, 8.684, 19.323], [7.122, 2.972, 24.786], [8.873, 1.825, 24.355], [8.875, 3.303, 22.974], [9.144, 9.954, 18.948], [3.394, 3.567, 19.251], [5.338, 4.486, 19.299], [7.125, 8.226, 24.783], [1.869, 0.576, 22.766], [8.88, 5.831, 22.785], [8.872, 0.578, 22.766], [1.878, 8.547, 22.963], [0.012, 7.219, 20.6], [0.123, 2.971, 24.788], [5.374, 0.574, 22.765], [6.162, 1.959, 19.41], [3.625, 4.414, 23.259], [1.886, 0.862, 20.659], [0.068, 4.693, 21.216], [5.333, 6.064, 20.572], [3.627, 8.228, 24.782], [1.876, 6.142, 20.653], [7.218, 3.68, 19.125], [0.003, 3.391, 19.688], [4.788, 7.058, 18.69], [3.52, 4.73, 21.079], [5.376, 7.078, 24.362], [4.995, 10.245, 18.829], [3.666, 7.279, 20.911], [0.158, 1.908, 21.062], [7.122, 0.53, 24.722], [3.629, 5.783, 24.734], [0.188, 9.426, 17.063], [9.923, 7.081, 18.066], [2.038, 7.428, 18.947], [3.626, 9.663, 23.245], [7.204, 4.554, 21.114], [1.648, 4.667, 19.28], [7.127, 5.783, 24.739], [7.885, 8.4, 16.726], [8.877, 8.549, 22.971], [0.196, 9.866, 21.023], [8.973, 0.578, 20.606], [5.376, 3.299, 22.968], [0.134, 5.784, 24.742], [1.872, 1.824, 24.354], [7.105, 7.049, 20.437], [5.295, 0.648, 20.631], [5.662, 1.553, 17.429], [8.714, 2.272, 19.522], [0.127, 9.665, 23.247], [0.121, 0.53, 24.722], [8.879, 7.082, 24.367], [0.304, 8.709, 19.138], [7.125, 4.417, 23.264], [1.965, 10.02, 19.077], [3.623, 2.972, 24.783], [0.13, 8.228, 24.781], [8.17, 5.561, 16.449], [4.739, 3.178, 15.024], [3.685, 8.65, 17.111], [4.596, 0.682, 15.699], [2.098, 2.021, 14.894], [2.8, 8.232, 12.713], [3.5, 4.99, 17.598], [9.093, 10.3, 15.077], [4.857, 6.586, 15.783], [3.819, 2.249, 17.745], [9.139, 0.017, 16.759], [8.968, 4.78, 19.126], [9.049, 7.076, 16.531], [2.019, 0.843, 16.972], [3.567, 6.655, 17.045], [9.99, 7.221, 15.057], [3.805, 6.564, 10.775], [5.716, 8.957, 15.844], [3.632, 1.978, 20.627], [1.563, 2.178, 18.99], [1.445, 6.743, 13.831], [2.086, 6.724, 16.102], [4.17, 1.798, 14.077], [5.699, 1.578, 13.058], [6.444, 4.853, 15.014], [10.032, 1.518, 16.969]]}, "structure_after_r2SCAN": {"cell_angstrom": [10.5, 10.5, 30.0], "elements": "Si O O Si O O O O O O O O O O Si O O O O Si O Si O Si O O O Si O O Si O Si Si O O O O O Si O O Si Si Si Si Si O O O O O O Si Si O O O Si Si Si Si O O O O O O Si Si O O O O O Hf O O Hf Hf O O O Hf Hf O Hf O Hf O O Hf O O O O O O O O O O Hf Hf O Hf O Hf Hf Hf O O Hf O O O O O O O O Hf O O O O O O Hf O O Hf O Hf Hf O Hf O Hf Hf Hf O O O O O O O O O O O O O Mo O Mo La Mo O O La O O La O Mo O La O", "tags": "01100000110010110111111101010010011001101110101111100110110000110000011012222112121222122211122222122121112111112111221112112121122211112221212211111111111111111111111111", "positions_angstrom": [[5.218, 5.362, 7.977], [1.311, 6.037, 11.28], [8.144, 3.794, 9.236], [4.324, 3.213, 6.088], [1.137, 1.319, 5.904], [6.629, 0.207, 6.106], [0.399, 10.289, 8.058], [4.559, 6.758, 7.418], [1.088, 4.669, 13.753], [3.33, 0.37, 13.206], [2.836, 3.386, 5.446], [2.194, 7.564, 6.634], [0.891, 8.107, 9.817], [7.838, 1.337, 8.224], [1.699, 3.951, 8.978], [9.458, 6.093, 9.98], [4.456, 1.588, 6.217], [9.134, 9.23, 9.882], [6.09, 6.903, 11.83], [9.597, 1.509, 12.014], [5.66, 5.574, 9.508], [4.617, 9.567, 9.382], [4.114, 10.059, 10.83], [6.821, 2.561, 12.294], [0.028, 6.51, 5.485], [9.918, 10.412, 12.154], [10.154, 7.907, 7.639], [0.122, 6.961, 10.678], [5.563, 3.87, 5.212], [4.366, 4.037, 7.51], [1.454, 3.162, 13.444], [4.326, 9.26, 6.265], [7.028, 4.199, 5.914], [9.411, 4.752, 9.053], [9.948, 7.766, 11.929], [3.38, 8.829, 8.63], [7.637, 2.713, 6.122], [5.641, 8.301, 9.68], [5.231, 9.132, 13.076], [1.472, 2.885, 6.182], [1.993, 5.592, 8.747], [7.629, 9.039, 12.058], [6.516, 8.14, 12.82], [0.607, 7.782, 6.316], [2.573, 5.629, 10.31], [0.201, 0.11, 6.437], [9.13, 9.159, 11.535], [6.732, 4.051, 12.845], [0.347, 2.366, 12.544], [8.232, 1.898, 12.788], [6.9, 7.555, 14.244], [1.792, 2.91, 7.774], [9.182, 0.542, 6.125], [5.332, 6.878, 10.415], [7.978, 2.213, 9.605], [9.522, 5.233, 7.535], [6.743, 2.214, 10.671], [2.731, 3.978, 10.269], [10.381, 8.952, 8.871], [7.81, 1.194, 6.622], [5.103, 0.162, 6.658], [3.623, 8.076, 7.204], [0.181, 3.852, 9.486], [9.291, 1.705, 10.419], [5.194, 0.178, 8.266], [0.514, 9.245, 5.601], [6.644, 5.122, 7.209], [0.252, 3.848, 5.709], [9.777, 5.136, 5.948], [3.763, 9.563, 12.381], [2.971, 3.037, 12.738], [8.309, 4.967, 5.226], [6.449, 3.731, 16.951], [5.079, 9.065, 22.729], [5.08, 6.346, 22.545], [1.582, 7.601, 24.126], [1.581, 6.347, 22.545], [6.934, 0.772, 16.704], [8.484, 6.564, 20.478], [5.077, 2.345, 24.118], [6.843, 10.8, 20.872], [3.327, 1.052, 24.483], [3.339, 10.401, 20.863], [6.828, 10.183, 23.015], [-0.171, 4.938, 23.032], [1.576, 3.82, 22.736], [3.394, 9.14, 19.101], [6.825, 3.492, 24.552], [8.576, 2.345, 24.121], [8.578, 3.824, 22.74], [8.852, 10.439, 18.702], [3.106, 4.036, 19.033], [5.05, 4.932, 19.101], [6.828, 8.747, 24.549], [1.572, 1.097, 22.532], [8.583, 6.352, 22.551], [8.575, 1.098, 22.532], [1.581, 9.067, 22.728], [-0.316, 7.709, 20.34], [-0.174, 3.492, 24.554], [5.077, 1.094, 22.531], [5.884, 2.422, 19.166], [3.328, 4.935, 23.025], [1.594, 1.345, 20.434], [-0.225, 5.198, 20.98], [5.066, 6.531, 20.351], [3.33, 8.749, 24.547], [1.578, 6.62, 20.422], [6.938, 4.154, 18.903], [-0.289, 3.878, 19.467], [4.531, 7.495, 18.438], [3.216, 5.217, 20.846], [5.08, 7.599, 24.128], [4.716, 10.693, 18.587], [3.405, 7.751, 20.674], [-0.132, 2.406, 20.838], [6.825, 1.051, 24.488], [3.332, 6.304, 24.5], [-0.052, 9.939, 16.862], [9.748, 7.528, 17.742], [1.742, 7.916, 18.773], [3.33, 10.184, 23.011], [6.906, 5.059, 20.884], [1.359, 5.143, 19.056], [6.83, 6.304, 24.505], [7.658, 8.798, 16.601], [8.58, 9.07, 22.737], [-0.102, 10.362, 20.785], [8.68, 1.057, 20.37], [5.079, 3.819, 22.733], [-0.163, 6.305, 24.508], [1.575, 2.345, 24.119], [6.808, 7.55, 20.197], [5.006, 1.114, 20.385], [5.383, 2.04, 17.189], [8.426, 2.751, 19.297], [-0.17, 10.186, 23.013], [-0.176, 1.05, 24.488], [8.582, 7.602, 24.133], [0.016, 9.179, 18.898], [6.828, 4.938, 23.03], [1.688, 10.475, 18.88], [3.326, 3.493, 24.549], [-0.166, 8.748, 24.547], [8.081, 5.892, 16.196], [4.673, 3.409, 14.823], [3.412, 9.055, 16.901], [4.307, 0.999, 15.567], [1.954, 2.257, 14.723], [2.726, 8.386, 12.615], [3.245, 5.402, 17.38], [8.766, 10.62, 14.883], [4.576, 6.957, 15.522], [3.55, 2.701, 17.531], [8.852, 0.464, 16.542], [8.674, 5.272, 18.905], [8.822, 7.487, 16.248], [1.731, 1.254, 16.806], [3.347, 7.062, 16.829], [9.816, 7.708, 14.819], [3.746, 6.618, 10.695], [5.513, 9.356, 15.783], [3.348, 2.444, 20.384], [1.264, 2.645, 18.765], [1.291, 6.962, 13.758], [1.804, 7.152, 15.976], [3.991, 2.029, 13.934], [5.547, 1.731, 12.953], [6.317, 5.16, 14.82], [9.72, 1.984, 16.638]]}, "run_times": ["melt and quench of 2 cells with the learned potential PET-MAD, 64 runs (170 atoms): 2,538 to 6,444 s each on 4 vCPUs (AMD EPYC, Intel Xeon).", "r²SCAN relaxation, 128 runs (170 atoms): 143 to 1,009 s each on 16 vCPUs (AMD EPYC, Intel Xeon).", "HSE06 single point, 4 runs (170 atoms): 505 to 1,265 s each on 16 vCPUs (AMD EPYC, Intel Xeon)."]}